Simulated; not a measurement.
{"series": "Loss of X from Hf(NMe2)X3 as a radical, in the gas", "what_changes": "the ligand X", "about": "These values are gathered from the members' own records, and the series may have further members that aren't given here. A pair of members is compared in the methods that have both. The methods disagree on it if two put it in opposite orders, each by more than any stated margin, and it's otherwise too close to tell if one is within that margin. Signs are counted likewise. A percentage is null where the mean size is within the margin. Agreement between methods doesn't show that they're right.", "quantities": [{"quantity": "the reaction's enthalpy at 298 K, in kJ/mol", "methods_and_checks": ["Single points, in Gaussian bases, on PBE0-D3(BJ) structures, with shared vibrational and spin–orbit terms. CCSD(T) is in a triple-zeta basis, with MP2's correction to quadruple zeta. A member may never have been made. The check that follows covers only the members that are marked as within it. On 30 measured transition metals' bond enthalpies (nearly all to F, Cl or methyl, and none of them to Zr or Hf), ωB97M-V is off by a mean of 18 kJ/mol (4.8%), and passes the marks that were set beforehand."], "members": [{"member": "HfCl3(NMe2) (X = Cl)", "ωB97M-V": 513.9, "PBE0-D3(BJ)": 506.5, "r²SCAN-D4": 511.0, "ωB97M(2)": 511.5, "CCSD(T)": 509.3}, {"member": "Hf(NH2)3(NMe2) (X = NH2, amido)", "note": "In PBE0-D3(BJ), Hf(NH2)3(NMe2) keeps 1 stray imaginary mode, of up to 50i cm⁻¹, which pushing the atoms that way didn't remove.", "ωB97M-V": 444.0, "PBE0-D3(BJ)": 423.5, "r²SCAN-D4": 416.9, "ωB97M(2)": 442.8, "CCSD(T)": 438.4}, {"member": "Hf(NMe2)(OH)3 (X = OH, hydroxo)", "ωB97M-V": 539.3, "PBE0-D3(BJ)": 519.8, "r²SCAN-D4": 521.4, "ωB97M(2)": 536.4, "CCSD(T)": 541.3}, {"member": "Hf(NMe2)(OMe)3 (X = OMe, methoxo)", "ωB97M-V": 483.3, "PBE0-D3(BJ)": 461.9, "r²SCAN-D4": 458.3, "ωB97M(2)": 485.4, "CCSD(T)": 495.3}, {"member": "Hf(NMe2)(OiPr)3 (X = OiPr, isopropoxo)", "ωB97M-V": 499.3, "PBE0-D3(BJ)": 478.2, "r²SCAN-D4": 473.1, "ωB97M(2)": 500.6, "CCSD(T)": 509.4}], "agreement": {"margin": 4.0, "all methods": {"on_each_member's_sign": {"agree": 5, "disagree": 0}, "on_each_pair's_order": {"agree": 9, "disagree": 0, "too_close_to_tell": 1}}, "PBE0-D3(BJ) against ωB97M-V": {"on_each_member's_sign": {"agree": 5, "disagree": 0}, "on_each_pair's_order": {"agree": 10, "disagree": 0}, "mean_difference": -18.0, "mean_absolute_difference_as_percent_of_the_mean_size": 3.6, "mean_absolute_difference_in_changes_between_members_as_percent_of_their_mean_size": 13.4}, "r²SCAN-D4 against ωB97M-V": {"on_each_member's_sign": {"agree": 5, "disagree": 0}, "on_each_pair's_order": {"agree": 10, "disagree": 0}, "mean_difference": -19.8, "mean_absolute_difference_as_percent_of_the_mean_size": 4.0, "mean_absolute_difference_in_changes_between_members_as_percent_of_their_mean_size": 25.6}, "ωB97M(2) against ωB97M-V": {"on_each_member's_sign": {"agree": 5, "disagree": 0}, "on_each_pair's_order": {"agree": 10, "disagree": 0}, "mean_difference": -0.62, "mean_absolute_difference_as_percent_of_the_mean_size": 0.4, "mean_absolute_difference_in_changes_between_members_as_percent_of_their_mean_size": 6.2}, "CCSD(T) against ωB97M-V": {"on_each_member's_sign": {"agree": 5, "disagree": 0}, "on_each_pair's_order": {"agree": 9, "disagree": 0, "too_close_to_tell": 1}, "mean_difference": 2.78, "mean_absolute_difference_as_percent_of_the_mean_size": 1.4, "mean_absolute_difference_in_changes_between_members_as_percent_of_their_mean_size": 22.6}}}, {"quantity": "the length of the bond that breaks, in Å", "methods_and_checks": ["Relaxed in PBE0-D3(BJ), in the DFT code. On 33 measured gas-phase bond lengths, PBE0-D3(BJ) is off by a mean of 0.009 Å (0.5%), and passes the marks that were set beforehand."], "members": [{"member": "HfCl3(NMe2) (X = Cl)", "PBE0-D3(BJ)": 2.333}, {"member": "Hf(NH2)3(NMe2) (X = NH2, amido)", "PBE0-D3(BJ)": 2.041}, {"member": "Hf(NMe2)(OH)3 (X = OH, hydroxo)", "PBE0-D3(BJ)": 1.938}, {"member": "Hf(NMe2)(OMe)3 (X = OMe, methoxo)", "PBE0-D3(BJ)": 1.921}, {"member": "Hf(NMe2)(OiPr)3 (X = OiPr, isopropoxo)", "PBE0-D3(BJ)": 1.929}]}]}